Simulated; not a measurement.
{"step": "RhCl(CO)* → RhCl* + CO*", "covered_by": "Si*, 24 in the cell, or 15.2 a nm²", "face": "MnP-type RhSi(011)", "about": "Part of a network of reactions for the thermal atomic layer deposition of RhSi on itself. The slab was cut from the crystal at rev-vdW-DF2's lattice (a = 5.570, b = 3.107, c = 6.393 Å), and is 7.0 Å thick, with its lowest 50% of atoms held and Si outermost. In rev-vdW-DF2 it had the lowest surface energy of 38 endings of 9 low-index faces that aren't polar, each in its smallest cell, at chemical potentials midway between those of the film's equilibria with its two neighbouring solids. In rev-vdW-DF2's tests of this slab with Cl, CO and an adatom, a finer k-mesh than the energies' moved an energy of adsorption by up to 0.02 eV (1.2%), and more held layers by 0.05 eV (3.8%), where the percentages are of those energies' mean size. The film is taken to be this form of the crystal, though it may grow in another, or be amorphous.", "method": "Plane-wave PAW DFT in our DFT code. rev-vdW-DF2 made the structures and vibrations, from starts that learned potentials proposed, and r²SCAN+rVV10, optB88-vdW and RPBE are single points on those structures. optB88-vdW is close kin to rev-vdW-DF2, so their agreement shows little. RPBE has no dispersion, so it binds large fragments too weakly, to the slab and to each other. A star marks what is adsorbed. Energies are electronic, with no zero-point energy unless they say so. PET-MAD ran with D3 dispersion. The slab is Rh48Si48, with its lowest 48 atoms held, in a cell of 1.58 nm² by 25 Å, with a dipole correction. Its k-mesh is 2×2 shifted for structures and 2×2 shifted for energies, which are extrapolated from a Gaussian smearing of 0.2 eV. Each energy had a search for lower electronic states. rev-vdW-DF2's also tested for a magnet, and the other methods have spin only where it found one. In a bond or a structure the slab's atoms are marked (s) and the layer's (l), and z is from the slab's highest atom under the layer alone. Atoms count as bonded within 1.22 times the sum of their covalent radii plus 0.1 Å, and hollows of different stacking aren't told apart. Wavenumbers are with the slab held still, so by the reduced mass the stretch of a bond to one of its atoms is too low, by up to about half where that atom is much the lighter. The layer is held still too, so the stretch of a heavy atom's bond to one of its light atoms can be several times too low. The layer serves as the surface. Its atoms stay near their places in the lowest arrangement found in which all touch the slab, and none of the slab's moves by over about 1.8 Å. Each energy is taken against that layer alone. Whatever the equation names is added to the whole layer. Whether such a layer would form, or last at a process's temperature, isn't tested here. Each reactant and product is at its lowest found, in a cell of its own with the whole layer.", "the_layer_alone_in_rev-vdW-DF2": {"copies_by_their_bonds": {"Si to 2 Rh and 1 Si": 8, "Si to 1 Si": 7, "Si to 1 Rh and 1 Si": 5, "Si to 1 Rh and 2 Si": 4}, "contacts_of_bonding_length_between_copies": {"Si–Si": 34}}, "search": "The learned potential PET-MAD began 18 scans and 40 guesses with the bonds half made, and refined the lowest. DFT tried 2 of its lowest paths, and a lower one may exist. Moves between sites are taken to be faster than the step.", "known_errors": ["Against 15 barriers of small molecules on Ru, Rh, Ir and NiAl, derived from measurements (three are those of functionals that match molecular beams, one of them RPBE), the mean absolute error was 0.41 eV (46% of the mean size) in rev-vdW-DF2, 0.50 (55%) in r²SCAN+rVV10, 0.35 (39%) in optB88-vdW and 0.16 (18%) in RPBE. On average rev-vdW-DF2 put the 7 from the gas 0.56 eV (77%) too low, the 5 splittings on the surface 0.29 eV (31%) too low and the 3 recombinations 0.28 eV (22%) too high. In rev-vdW-DF2, 29 differences between them of over 0.2 eV (0.87 on average) were 58% off, and 86% had the right sign. So rev-vdW-DF2 missed our pass mark (0.2 eV and 25%, with differences under 50% off and 85% right in sign). RPBE met it. Trends between faces are barely tested. No measured case had a halogen, a precursor or a large ligand, or was on Mo or a silicide.", "In all 26 whole reactions that were checked against tabulated enthalpies (of metal halides, carbonyls and RuO₄), all four methods put the way from the gaseous precursor to the film too far uphill, by a mean 1.6 to 1.9 eV a molecule (47% to 57% of the mean size). Their spread doesn't show this error, and how it's shared among the steps is unknown.", "That check is of clean faces. Among spectators only two values were checked, water's binding among O on Ru and CO's barrier to burning among O on Rh (with 0.44 of a layer, against the measured 0.5), and the mean absolute error was 0.18 eV (20% of the mean size) in rev-vdW-DF2, 0.33 (37%) in r²SCAN+rVV10, 0.18 (21%) in optB88-vdW and 0.27 (30%) in RPBE. These are too few for a pass.", "A lower arrangement may exist. A fragment that is no step's reactant has seldom had such a start.", "Of 161 random states and tops on covered faces, a search twice as long from another seed found one lower by over 0.1 eV for 29 (18%), by 1.12 eV at most, and only a higher one for 25. It found one for 1 of the 2 that had none.", "In 14 random cases with no spin in the narrower cells, VASP's r²SCAN+rVV10 gave the saddles' heights over their two ends within 0.008 eV of this program's on average (1.0% of their mean size), and 0.04 eV at worst."], "outcome": "The top is a saddle that was converged on DFT's forces, with a negative curvature along its mode. DFT relaxations from its two sides gave the structures before and after it. Those could stop at 0.05 eV/Å, so either may be a shelf and no true minimum.", "top_above_the_reactants_eV": {"covered": {"rev-vdW-DF2": 1.04, "r²SCAN+rVV10": 1.19, "optB88-vdW": 1.13, "RPBE": 1.22, "range": "0.18 eV, 16% of their mean size (0.15 eV without RPBE)"}}, "top_above_the_products_eV": {"covered": {"rev-vdW-DF2": 0.69, "r²SCAN+rVV10": 0.7, "optB88-vdW": 0.85, "RPBE": 0.38, "range": "0.47 eV, 72% of their mean size (0.16 eV without RPBE)"}}, "reaction_energy_eV": {"covered": {"rev-vdW-DF2": 0.34, "r²SCAN+rVV10": 0.49, "optB88-vdW": 0.28, "RPBE": 0.85, "range": "0.57 eV, 116% of their mean size (0.21 eV without RPBE)", "signs": "agree"}}, "rise_of_the_top_from_the_clean_face_eV": {"rev-vdW-DF2": -0.24, "r²SCAN+rVV10": -0.18, "optB88-vdW": -0.13, "RPBE": -0.15, "range": "0.11 eV, 63% of their mean size (0.11 eV without RPBE)", "signs": "agree"}, "rates": {"about": "By transition-state theory, at kT/h over the highest in free energy of the top and the two sides, with no tunnelling, diffusion or count of equivalent paths. Where two fragments meet, a constant is per site, and is to be multiplied by both coverages. The adsorbate's atoms vibrate harmonically on a rigid slab, with imaginary modes and those under 50 cm⁻¹ raised to that, which understates the entropy of what is loosely bound. They leave out the layer's own vibrations and the entropy of its arrangements.", "°C": [200, 300, 400], "forward": {"rev-vdW-DF2_zero_point_change_to_the_top_eV": -0.04, "rev-vdW-DF2_prefactor_over_the_top_at_300_°C_per_s": "5.7e+12", "log10_rate_constant_per_s": {"rev-vdW-DF2": [2.1, 4.0, 5.4], "r²SCAN+rVV10": [0.5, 2.7, 4.2], "optB88-vdW": [1.1, 3.2, 4.7], "RPBE": [0.1, 2.4, 4.0], "range": [2.0, 1.6, 1.4], "range_without_RPBE": [1.6, 1.3, 1.2]}}, "backward": {"rev-vdW-DF2_zero_point_change_to_the_top_eV": -0.04, "rev-vdW-DF2_prefactor_over_the_top_at_300_°C_per_s": "1.2e+14", "log10_rate_constant_per_s": {"rev-vdW-DF2": [7.0, 8.3, 9.3], "r²SCAN+rVV10": [7.0, 8.3, 9.2], "optB88-vdW": [5.4, 7.0, 8.1], "RPBE": [10.4, 11.1, 11.7], "range": [5.0, 4.1, 3.6], "range_without_RPBE": [1.6, 1.3, 1.2]}}}, "in_rev-vdW-DF2": {"apart": {"RhCl(CO)*": "Rh to 3 Si; Cl to 1 Si", "RhCl*": "Rh to 5 Si; Cl to 1 Si", "CO*": "C to 3 Si; O to 1 Si"}, "along_the_path": {"before": {"eV_against_the_top_on_the_structures_mesh": -0.16, "parting_Rh1–C2_Å": 2.12, "bonded": "Rh to 4 Si; C to 1 Si"}, "top": {"eV_against_the_top_on_the_structures_mesh": 0.0, "parting_Rh1–C2_Å": 2.6, "bonded": "Rh to 5 Si; C to 1 Si"}, "after": {"eV_against_the_top_on_the_structures_mesh": -0.18, "parting_Rh1–C2_Å": 3.2, "bonded": "Rh to 5 Si; C to 2 Si"}}, "at_the_top": {"bonds_to_the_slab_Å": {"Rh1–Si(l)": [2.35, 2.46, 2.58, 2.78], "Rh1–Si(s)": [2.37], "C2–Si(l)": [1.97]}, "own_bonds_Å": {"C2–O3": 1.18, "Rh1–Cl4": 2.39}, "bader_charge_e": -1.68, "bader_charges_e": {"Rh1": -0.5, "C2": 0.43, "O3": -1.05, "Cl4": -0.56}, "work_function_eV": {"the_layer_alone": 4.76, "with_it": 5.28}, "wavenumbers_cm-1": "84i 41 58 80 110 137 156 233 270 282 421 1804", "structure_Å": "Rh1 0.00 0.00 2.10; C2 0.30 2.19 3.46; O3 0.10 2.17 4.62; Cl4 -0.68 -1.20 4.05; Si(s) -0.66 0.60 -0.09; Si(l) -1.60 1.85 1.88; Si(l) 0.47 -2.57 1.16; Si(l) 1.68 1.11 0.88; Si(l) 2.25 -1.11 1.51; Si(l) 1.45 3.05 2.11"}}, "doubts": ["Some of these results are doubtful; see the notes after them."], "notes_on_the_results": {"doubts": ["In rev-vdW-DF2 1 of 4 starts of RhCl(CO)* didn't stay as they were. The lowest of those became Rh(CO)* + Cl*, 0.85 eV below the given state, which may be short-lived.", "RhCl* moves an atom of the slab or the layer by 0.99 Å, so it doesn't simply lie on the face as that was cut.", "CO* moves an atom of the slab or the layer by 1.11 Å, so it doesn't simply lie on the face as that was cut."]}, "run_times": ["a search for a fragment's layers with the learned potential PET-MAD (132 atoms): 6,828 s on 16 vCPUs (AMD EPYC).", "anneals by molecular dynamics, and relaxations with a learned potential, and not DFT (120 atoms): 67 s on one shared H100.", "relaxations with a learned potential, and not DFT (120 atoms): 1 s on one shared H100.", "rev-vdW-DF2 relaxation of a slab in our DFT code, 4 runs (120 atoms): 104 to 154 s each on 16 vCPUs (AMD EPYC).", "rev-vdW-DF2 single point on a slab in our DFT code, with a search for lower electronic states, 4 runs (120 to 124 atoms): 62 to 358 s each on 16 vCPUs (AMD EPYC, Intel Xeon).", "a search for a fragment's poses with the learned potential PET-MAD (124 atoms): 758 s on 16 vCPUs (AMD EPYC).", "a search for a step's saddles with the learned potential PET-MAD (124 atoms): 2,134 s on 16 vCPUs (Intel Xeon).", "rev-vdW-DF2 search for a saddle and its ends in our DFT code, with the learned potential PET-MAD choosing the steps (124 atoms): 5,101 s on 16 vCPUs (AMD EPYC).", "r²SCAN+rVV10 single point on a slab in our DFT code, with a search for lower electronic states, 2 runs (120 to 124 atoms): 136 to 337 s each on 16 vCPUs (AMD EPYC, Intel Xeon).", "optB88-vdW single point on a slab in our DFT code, with a search for lower electronic states, 2 runs (120 to 124 atoms): 39 to 57 s each on 16 vCPUs (AMD EPYC).", "RPBE single point on a slab in our DFT code, with a search for lower electronic states, 2 runs (120 to 124 atoms): 42 to 66 s each on 16 vCPUs (Intel Xeon).", "rev-vdW-DF2 force constants of an adsorbate by finite differences in our DFT code (124 atoms): 448 s on 16 vCPUs (AMD EPYC)."]}